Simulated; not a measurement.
{"formula": "C20H40CoN4O12", "space_group": "P-1", "property": "band gap", "method": {"name": "HSE06, without phonons or spin–orbit coupling", "program": "dft", "known_error": "In our tests on 44 magnetic insulators of 3d metals, HSE06 missed the measured gap, mostly an edge of absorption, by 0.7 eV on average, and was usually too wide."}, "notes": ["The least direct gap is taken within one spin.", "Excitations within a partly filled d shell can absorb light far below this gap.", "Coordinates of k are in the reciprocal axes of the conventional cell.", "The remaining notes are on the crystal's structure and ground state.", "r²SCAN+rVV10 can choose the wrong magnetic order, or give one to a crystal that really has none."], "caution": "The crystal's structure or ground state is in some doubt; see the notes after the results.", "values": {"band_gap_eV": 3.67, "gap_type": "between opposite spins", "valence_top_at": "zone-boundary point k = (0.5, 0, 0)", "conduction_bottom_at": "zone-boundary point k = (0, 0.5, 0)", "least_direct_gap_eV": 3.69, "least_direct_gap_at": "zone-boundary point k = (0, 0.5, 0)"}, "structure": {"cell": {"a": 8.148, "b": 8.767, "c": 11.291, "alpha": 79.7, "beta": 70.79, "gamma": 60.61}, "sites": [["N", "2i", 0.1562, 0.4006, 0.6378], ["N", "2i", 0.3995, 0.497, 0.8457], ["H", "2i", -0.0492, 0.6478, 0.5949], ["H", "2i", 0.0652, 0.497, 0.8178], ["H", "2i", 0.108, 0.5365, 0.2209], ["H", "2i", 0.1012, 0.2802, 0.8138], ["H", "2i", 0.1596, 0.5382, 0.4672], ["H", "2i", 0.1797, 0.6331, 0.5848], ["H", "2i", 0.2373, 0.9537, 0.6105], ["H", "2i", 0.3747, 0.2725, 0.928], ["H", "2i", 0.2801, 0.0304, 0.0131], ["H", "2i", 0.3165, 0.4312, 0.0345], ["H", "2i", 0.3337, 0.9558, 0.3795], ["H", "2i", 0.2832, 0.75, 0.7811], ["H", "2i", 0.37, 0.9419, 0.8773], ["H", "2i", 0.3177, 0.1361, 0.6501], ["H", "2i", 0.3162, 0.6324, 0.2718], ["H", "2i", 0.3384, 0.149, 0.2189], ["H", "2i", 0.5651, 0.297, 0.9524], ["H", "2i", 0.4044, 0.2039, 0.3139], ["H", "2i", 0.4852, 0.4534, 0.3429], ["H", "2i", 0.4957, 0.656, 0.311], ["Co", "1a", 0, 0, 0], ["C", "2i", 0.0552, -0.0006, 0.3691], ["C", "2i", 0.0482, 0.4098, 0.7698], ["C", "2i", 0.1113, 0.0014, 0.2288], ["C", "2i", 0.1327, 0.9759, 0.5621], ["C", "2i", 0.1092, 0.5642, 0.5668], ["C", "2i", 0.1874, 0.9755, 0.4323], ["C", "2i", 0.2768, 0.6662, 0.8653], ["C", "2i", 0.2958, 0.2487, 0.5841], ["C", "2i", 0.4141, 0.3667, 0.9466], ["C", "2i", 0.4677, 0.5641, 0.2772], ["O", "2i", -0.0152, 1.0347, 0.8193], ["O", "2i", 0.1627, 0.7282, 0.969], ["O", "2i", 0.2523, 0.0298, 0.9342], ["O", "2i", 0.2484, 0.0385, 0.1683], ["O", "2i", 0.3937, 0.2319, 0.4727], ["O", "2i", 0.417, 0.2023, 0.2253]], "relaxed_in": "r²SCAN+rVV10", "starting_structure": "a measured one from the Crystallography Open Database"}, "ground_state": {"method": "r²SCAN+rVV10", "program": "dft", "energy_above_hull_meV_per_atom": 126, "band_gap_eV": 1.8, "magnetic_order": "ferromagnetic", "kind_of_order_is_decided_in_this_method": false}, "notes_on_the_results": {"notes": ["The valence top is in the minority spin, and the conduction bottom in the other.", "The remaining notes are on the crystal's structure and ground state.", "The crystal's relaxation moved far from the starting structure.", "Its volume ends 11% smaller than in the measured structure from which it began. The calculation leaves out thermal and zero-point expansion.", "The magnetic order is undecided, since the lowest states are too close to rank with confidence. The spins lie 8.1 Å or more apart and hardly couple, so they would be paramagnetic at all but the lowest temperatures."]}, "run_times": {"this_property": ["HSE06 single point with band energies (77 atoms, 12 k-points, bands at 7 k-points, spin-polarised): 1.7 min on 32 vCPUs (AMD EPYC)."]}}